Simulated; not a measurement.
{"title": "H(g) + CH₃* → CH₄(g), at a surface Si atom on otherwise H-covered 3C-SiC(001)-2×1", "sort": "abstraction by a radical", "process": "epitaxy on 3C-SiC from the vapour, or its doping, pretreatment or contamination", "equation": "H(g) + CH₃* → CH₄(g)", "surface": "H-covered 3C-SiC(001)-2×1: rows of dimers, eight to a cell, on the face that ends in Si. Each dangling bond bears H, except at the reacting site. The site is the two atoms of one dimer (Si and Si), of which the first bears CH₃ and the second H. The step takes place at the first of those two atoms. In the equation, * marks a group on the surface.", "molecules": ["atomic hydrogen"], "series": [{"series": "abstraction by a radical, as the reaction changes (crystal: 3C-SiC; face: (001)-2×1; cover of the other sites: H; other atom's group: H; at a surface Si atom)", "what_changes": "the reaction", "here": "H(g) + CH₃* → CH₄(g)"}, {"series": "abstraction by a radical, as the crystal changes (reaction: H(g) + CH₃* → CH₄(g); face: (001)-2×1; cover of the other sites: H; other atom's group: H)", "what_changes": "the crystal", "here": "3C-SiC, at a surface Si atom"}], "method": {"slab": "The slab has 7 atomic layers, and was built at the bulk's r²SCAN+rVV10 lattice constants. Its lowest two layers are held, as is the underside's ending of H on dimers. The top's reconstruction and cover were chosen, and weren't tested against others. For this record DFT relaxed all but the 48 held atoms of the slab's 147 (Si₆₄C₄₉H₃₄), in a periodic cell of 12.31 by 12.31 Å at 90° (1.52 nm²) that is 25 Å high.", "dft": "Plane-wave PAW DFT in our DFT code, with a cutoff of 510 eV (around which the plane waves fade out), a 2×2 mesh of k-points shifted from Γ by 0.5 and 0.5 of a step, Gaussian smearing of 0.02 eV and a dipole correction. Each gas is one molecule in a box, at the same cutoff. Structures were converged on r²SCAN+rVV10's own forces, to 0.03 eV/Å unless a doubt says otherwise, by our optimiser, in which a learned potential only chooses the next point. Each energy is then a single point with a search for lower electronic states, magnetic ones included. The values in HSE06-D3(BJ), rev-vdW-DF2 and RPBE are such single points on r²SCAN+rVV10's structures, and not those methods' own minima or saddles. RPBE has no dispersion term, so can put a state that dispersion binds, as it does a large adsorbed molecule, far too high.", "search": "The radical was set down by rule at the most open site, and the path was sought in DFT from there. That came after searches with a learned potential had given no path. Each saddle has a negative curvature in DFT, and was followed down on both sides. Another path, or another reaction altogether, may exist.", "zero_point_terms": "They are harmonic, from the vibrations of 12 atoms at and around the reacting bonds, with all the others held. Each is for r²SCAN+rVV10's own states, and needn't suit a method whose value is between others.", "warnings": "The optimiser's points go through the program's interface for dynamics, which can warn of a trajectory's energy whenever the search jumps to an unrelated structure. A real change of electronic state at a given structure shows against its single point, and is then listed as a doubt."}, "known_errors": ["This sort of step missed our check against measurements. Against 3 measured activation energies for an H atom to take hydrogen from silicon or diamond, with zero-point terms added and the lowest of our mechanisms for each, r²SCAN+rVV10 was off by 0.15 eV on average (131% of their mean size), and too low in each. Most of that error is diamond's, as silicon has almost no barrier.", "On our structures, mostly of non-metals, VASP's single points repeated 133 of r²SCAN+rVV10's barriers to 0.008 eV on average (1% of their mean size), and 159 reaction energies to 0.012 eV (1%). A finer k-mesh moved such values by under 0.01 eV on average (under 1%), and by 0.17 eV at most.", "Energies are electronic ones, extrapolated to no smearing, with no zero-point, thermal or entropy terms and no spin–orbit coupling. They hold for this slab and coverage, and the slab's size wasn't varied for this case."], "doubts": ["Some of these results are doubtful; see the notes after them."], "reacting_bonds": {"site_and_mechanism": "the radical bonds to the C atom", "bonds_to_form": ["H148–C144"], "bonds_to_break": ["Si11–C144"]}, "outcome": "One saddle was found on the path.", "values": [{"quantity": "barrier", "definition": "The energy of the saddle less that of the path's start.", "eV": {"r²SCAN+rVV10": 1.34, "HSE06-D3(BJ)": 1.4, "rev-vdW-DF2": 1.27, "RPBE": 1.19}, "agreement": "The slab's 3 methods with dispersion span 0.13 eV, or 10% of r²SCAN+rVV10's value.", "zero_point_term_to_add_eV": {"r²SCAN+rVV10": -0.08}}, {"quantity": "saddle's energy from the gas", "definition": "The energy of the saddle less that of the reactants apart. It's negative where the saddle lies below the gas's level.", "eV": {"r²SCAN+rVV10": 0.66, "HSE06-D3(BJ)": 0.82, "rev-vdW-DF2": 0.54, "RPBE": 0.68}, "agreement": "The slab's 3 methods with dispersion agree on the sign, and span 0.28 eV, or 42% of r²SCAN+rVV10's value. RPBE, without dispersion, has the same sign as r²SCAN+rVV10.", "zero_point_term_to_add_eV": {"r²SCAN+rVV10": 0.07}}, {"quantity": "reverse barrier", "definition": "The energy of the saddle less that of the path's end.", "eV": {"r²SCAN+rVV10": 2.03, "HSE06-D3(BJ)": 2.03, "rev-vdW-DF2": 2.02, "RPBE": 2.29}, "agreement": "The slab's 3 methods with dispersion span 0.01 eV, or 0% of r²SCAN+rVV10's value.", "zero_point_term_to_add_eV": {"r²SCAN+rVV10": -0.16}}, {"quantity": "adsorption energy, with the surface already a radical", "definition": "The energy of the path's start less that of the reactants apart. In that state the surface already has unpaired spins, so the gas isn't merely adsorbed. That state is only where the aimed path led.", "eV": {"r²SCAN+rVV10": -0.68, "HSE06-D3(BJ)": -0.58, "rev-vdW-DF2": -0.73, "RPBE": -0.51}, "agreement": "The slab's 3 methods with dispersion agree on the sign, and span 0.15 eV, or 22% of r²SCAN+rVV10's value. RPBE, without dispersion, has the same sign as r²SCAN+rVV10.", "zero_point_term_to_add_eV": {"r²SCAN+rVV10": 0.15}}, {"quantity": "reaction energy", "definition": "The energy of the products apart less that of the reactants apart. It's negative where the step releases energy. The surface after was relaxed from this path's end, and may not be in its lowest form.", "eV": {"r²SCAN+rVV10": -1.27, "HSE06-D3(BJ)": -1.07, "rev-vdW-DF2": -1.37, "RPBE": -1.66}, "agreement": "The slab's 3 methods with dispersion agree on the sign, and span 0.30 eV, or 24% of r²SCAN+rVV10's value. RPBE, without dispersion, has the same sign as r²SCAN+rVV10.", "zero_point_term_to_add_eV": {"r²SCAN+rVV10": 0.2}}, {"quantity": "reaction energy before anything leaves", "definition": "The energy of the path's end less that of the reactants apart.", "eV": {"r²SCAN+rVV10": -1.37, "HSE06-D3(BJ)": -1.2, "rev-vdW-DF2": -1.47, "RPBE": -1.61}, "agreement": "The slab's 3 methods with dispersion agree on the sign, and span 0.27 eV, or 20% of r²SCAN+rVV10's value. RPBE, without dispersion, has the same sign as r²SCAN+rVV10.", "zero_point_term_to_add_eV": {"r²SCAN+rVV10": 0.24}}, {"quantity": "desorption energy of what leaves", "definition": "The energy of the products apart less that of the path's end. It includes the surface's relaxation afterwards, and no barrier to it was searched for.", "eV": {"r²SCAN+rVV10": 0.1, "HSE06-D3(BJ)": 0.13, "rev-vdW-DF2": 0.1, "RPBE": -0.04}, "agreement": "The slab's 3 methods with dispersion agree on the sign, and span 0.03 eV. RPBE, without dispersion, has the opposite sign to r²SCAN+rVV10.", "zero_point_term_to_add_eV": {"r²SCAN+rVV10": -0.03}}], "rate_constants": {"about": "log₁₀ of rates in s⁻¹ over one saddle at one site, by harmonic transition-state theory. Each takes its method's energies, and r²SCAN+rVV10's quantum vibrations of the atoms that the zero-point terms cover, with those under 50 cm⁻¹ raised to that. The spread is that of the methods with dispersion. It isn't the whole error, since tunnelling, other paths, anharmonic motion and the other atoms' entropy are left out. None is given where a barrier is too low for the theory, or from a molecule that the method binds by under 3kT. They haven't been checked against measurements, and aren't rates of growth or etching.", "tables": [{"of": "From the gas over the saddle. It's for a free site and an ideal gas at 1 Torr, and holds while adsorbed molecules mostly desorb again. None is given where they would mostly fill the site.", "rates": [{"celsius": 1100, "log10_per_second": {"r²SCAN+rVV10": 2.7, "HSE06-D3(BJ)": 2.1, "rev-vdW-DF2": 3.2, "RPBE": 2.7}, "spread_in_decades": 1.1}, {"celsius": 1350, "log10_per_second": {"r²SCAN+rVV10": 3.1, "HSE06-D3(BJ)": 2.6, "rev-vdW-DF2": 3.5, "RPBE": 3.1}, "spread_in_decades": 0.9}, {"celsius": 1600, "log10_per_second": {"r²SCAN+rVV10": 3.5, "HSE06-D3(BJ)": 3.0, "rev-vdW-DF2": 3.8, "RPBE": 3.4}, "spread_in_decades": 0.8}]}, {"of": "From the path's start over the saddle. The molecule can desorb instead, so this doesn't rank gases by how readily they react.", "rates": [{"celsius": 1100, "log10_per_second": {"r²SCAN+rVV10": 9.2, "HSE06-D3(BJ)": 9.0, "rev-vdW-DF2": 9.5, "RPBE": null}, "spread_in_decades": 0.5}, {"celsius": 1350, "log10_per_second": {"r²SCAN+rVV10": 10.0, "HSE06-D3(BJ)": 9.8, "rev-vdW-DF2": 10.2, "RPBE": null}, "spread_in_decades": 0.4}, {"celsius": 1600, "log10_per_second": {"r²SCAN+rVV10": 10.6, "HSE06-D3(BJ)": null, "rev-vdW-DF2": 10.8, "RPBE": null}}]}]}, "notes": ["Where two minima follow each other on the path, the saddle between them wasn't located. They can differ in conformation or in bonding."], "states": {"about": "All of these are r²SCAN+rVV10's, unless a key names another method. An atom's number is its place in the cell, and a bonded neighbour is any atom within about 1.3 times the sum of the covalent radii, which at a saddle can be a mere contact. Energies count from the surface before the step, with any arriving gas far away. An imaginary wavenumber is from DFT's curvature along a direction that the optimiser's model gave, so its size is a lower limit. Stiff vibrations are the harmonic ones above 1300 cm⁻¹, of the atoms around the reacting bonds alone. Bader's charges are left out where their basins were doubtful, and on a slab with covalent bonds between like atoms, where their signs can mislead. Löwdin's are on another scale, and are too positive by the electrons that their orbitals miss, as their mean shows. Atoms' moments are Hirshfeld's. A slab's gap and edges are those of the whole thin slab at its k-points, surface states and underside included, so they aren't the material's own. Those points omit Γ, so they can overstate even the slab's gap, and serve only to compare states. Where a molecule has no bound empty level, its LUMO is a state of its box. The dipole is the whole cell's, and is positive where its positive end is on top.", "in_order": [{"state": "the surface before the step", "is": "a minimum", "lengths_Å": {"Si11–C144": 1.88}, "stiff_vibrations_per_cm": [1444, 1458, 2186, 3034, 3109, 3126], "bonded_neighbours_Å": {"Si11": "C144 1.88, C23 1.90, C27 1.90, Si12 2.37", "C144": "H147 1.09, H145 1.09, H146 1.09, Si11 1.88"}, "loewdin_charges_e": {"Si11": 0.82, "C144": -0.75, "mean of all atoms": 0.04}, "gap_eV": {"r²SCAN+rVV10": 2.49, "HSE06-D3(BJ)": 3.04}, "band_edges_from_the_vacuum_eV": {"r²SCAN+rVV10": {"highest_filled": -5.4, "lowest_empty": -2.91}, "HSE06-D3(BJ)": {"highest_filled": -5.73, "lowest_empty": -2.69}}, "dipole_e_Å": 0.22}, {"state": "the arriving gas", "is": "an atom of H", "bonded_neighbours_Å": {"H148": "none"}, "loewdin_charges_e": {"H148": 0.0, "mean of all atoms": 0.0}, "moments_muB": {"molecule": 1.0, "H148": 1.0}}, {"state": "the path's start", "is": "a minimum", "energy_eV": -0.68, "lengths_Å": {"H148–C144": 4.87, "Si11–C144": 1.88}, "stiff_vibrations_per_cm": [1444, 1458, 2186, 3034, 3108, 3126], "bonded_neighbours_Å": {"Si11": "C144 1.88, C23 1.90, C27 1.90, Si12 2.37", "C144": "H147 1.09, H145 1.09, H146 1.09, Si11 1.88", "H148": "Si13 1.84, Si14 1.85"}, "loewdin_charges_e": {"Si11": 0.82, "C144": -0.75, "H148": -0.1, "mean of all atoms": 0.04}, "moments_muB": {"cell": 1.0, "H148": 0.2, "Si14": 0.18, "Si13": 0.17}, "gap_eV": {"r²SCAN+rVV10": 1.15, "HSE06-D3(BJ)": 1.62}, "dipole_e_Å": 0.2, "other_bonds_since_the_reactants": "Si13–H148 and Si14–H148 formed"}, {"state": "intermediate 1", "is": "a minimum", "energy_eV": -0.07, "lengths_Å": {"H148–C144": 3.22, "Si11–C144": 1.88}}, {"state": "the saddle", "is": "a saddle", "energy_eV": 0.66, "lengths_Å": {"H148–C144": 1.53, "Si11–C144": 2.16}, "angles_deg": {"Si11–C144–H148": 180}, "imaginary_wavenumber_per_cm": 1213, "stiff_vibrations_per_cm": [1354, 1373, 2183, 3055, 3229, 3231], "bonded_neighbours_Å": {"Si11": "C27 1.90, C23 1.90, C144 2.16, Si12 2.37", "C144": "H147 1.08, H146 1.08, H145 1.08, Si11 2.16", "H148": "none"}, "loewdin_charges_e": {"Si11": 0.67, "C144": -0.68, "H148": 0.0, "mean of all atoms": 0.04}, "moments_muB": {"cell": 1.0, "H148": 0.48, "Si11": 0.22}, "gap_eV": {"r²SCAN+rVV10": 1.25, "HSE06-D3(BJ)": 1.68}, "dipole_e_Å": 0.06}, {"state": "the path's end", "is": "a minimum", "energy_eV": -1.37, "lengths_Å": {"H148–C144": 1.09, "Si11–C144": 3.83}, "bonded_neighbours_Å": {"Si11": "C23 1.89, C27 1.89, Si12 2.39", "C144": "H146 1.09, H147 1.09, H145 1.09, H148 1.09", "H148": "C144 1.09"}, "loewdin_charges_e": {"Si11": 0.5, "C144": -0.64, "H148": 0.21, "mean of all atoms": 0.04}, "moments_muB": {"cell": 1.0, "Si11": 0.56}, "gap_eV": {"r²SCAN+rVV10": 1.6, "HSE06-D3(BJ)": 2.01}, "dipole_e_Å": 0.12}, {"state": "the surface after the step", "is": "a minimum", "stiff_vibrations_per_cm": [2207], "bonded_neighbours_Å": {"Si11": "C27 1.89, C23 1.89, Si12 2.39"}, "loewdin_charges_e": {"Si11": 0.49, "mean of all atoms": 0.04}, "moments_muB": {"cell": 1.0, "Si11": 0.58}, "gap_eV": {"r²SCAN+rVV10": 1.61, "HSE06-D3(BJ)": 2.01}, "band_edges_from_the_vacuum_eV": {"r²SCAN+rVV10": {"highest_filled": -5.08, "lowest_empty": -3.47}, "HSE06-D3(BJ)": {"highest_filled": -5.31, "lowest_empty": -3.31}}, "dipole_e_Å": 0.11}, {"state": "the leaving gas", "is": "a molecule of CH₄", "lengths_Å": {"H148–C144": 1.09}, "bonded_neighbours_Å": {"C144": "H146 1.09, H147 1.09, H145 1.09, H148 1.09", "H148": "C144 1.09"}, "loewdin_charges_e": {"C144": -0.65, "H148": 0.21, "mean of all atoms": 0.04}, "homo_lumo_gap_eV": {"r²SCAN+rVV10": 9.74, "HSE06-D3(BJ)": 10.18}}]}, "structures": {"about": "Positions in Å of the reacting groups and the atoms that hold them, with the vacuum along +z. The slab is periodic in its plane, so two bonded atoms may be printed a cell apart. The minima and saddles are r²SCAN+rVV10's.", "the path's start": "Si11 6.52 6.16 13.83; Si12 8.89 6.16 13.77; Si13 12.63 9.21 13.82; Si14 2.76 9.21 13.82; C23 6.17 4.62 12.78; C27 6.17 7.70 12.78; C144 5.88 6.16 15.60; H145 5.29 5.27 15.83; H146 6.72 6.19 16.29; H147 5.25 7.03 15.81; H148 1.53 8.19 14.75", "the saddle": "Si11 6.52 6.16 13.83; Si12 8.89 6.16 13.77; Si13 12.66 9.23 13.80; Si14 2.73 9.23 13.80; C23 6.17 4.61 12.78; C27 6.17 7.70 12.78; C144 5.84 6.17 15.88; H145 5.32 5.22 15.84; H146 6.84 6.19 16.31; H147 5.28 7.09 15.81; H148 5.37 6.18 17.34", "the path's end": "Si11 6.50 6.16 13.79; Si12 8.89 6.16 13.79; Si13 12.66 9.23 13.81; Si14 2.73 9.23 13.80; C23 6.17 4.61 12.75; C27 6.17 7.71 12.75; C144 5.74 6.15 17.54; H145 5.35 5.26 17.07; H146 6.82 6.17 17.45; H147 5.32 7.03 17.05; H148 5.46 6.16 18.59"}, "notes_on_the_results": {"doubts": ["Intermediate 1 lies 0.61 eV above the path's start. No path up to it was converged, so a higher saddle may lie there.", "In the path's start the surface's own atoms have moments of 0.7 μB in all, where they had almost none. So an electron has already passed, or a bond has opened, and any value that counts from that state isn't from the unreacted gas.", "In the path's start, from which the barrier counts, the gas is bonded to Si13 and Si14 and not to the reacting site. It binds there by 0.68 eV in r²SCAN+rVV10, so much of that value may be its release, and not the reaction's own barrier."]}, "run_times": ["relaxations with the learned potential PET-MAD and D3(BJ) (147 atoms): 44 s on 8 vCPUs (AMD EPYC).", "search for the step's paths with the learned potential PET-MAD and D3(BJ), 2 runs (148 atoms): 6,147 to 7,447 s each on 16 vCPUs (AMD EPYC).", "search for the lowest product with the learned potential PET-MAD and D3(BJ), 2 runs (148 atoms): 144 to 145 s each on 16 vCPUs (AMD EPYC).", "r²SCAN+rVV10 relaxation in our DFT code, with the learned potential PET-MAD choosing the steps, 4 runs (143 to 147 atoms): 70 to 350 s each on 16 vCPUs (AMD EPYC, Intel Xeon).", "r²SCAN+rVV10 single point in our DFT code, with a search for lower electronic states, 8 runs (143 to 148 atoms): 98 to 324 s each on 16 vCPUs (AMD EPYC, AMD EPYC 9755, Intel Xeon).", "r²SCAN+rVV10 relaxation of a molecule in our DFT code, with the learned potential PET-MAD choosing the steps, 3 runs (1 to 5 atoms): 24 to 35 s each on 8 vCPUs (AMD EPYC, Intel Xeon).", "r²SCAN+rVV10 single point of a molecule in our DFT code, with a search for lower electronic states, 3 runs (1 to 5 atoms): 22 to 34 s each on 8 vCPUs (AMD EPYC, AMD EPYC 9755, Intel Xeon).", "rev-vdW-DF2 single point of a molecule in our DFT code, with a search for lower electronic states, 3 runs (1 to 5 atoms): 10 to 19 s each on 8 vCPUs (AMD EPYC, AMD EPYC 9755, Intel Xeon).", "RPBE single point of a molecule in our DFT code, with a search for lower electronic states, 3 runs (1 to 5 atoms): 7 to 11 s each on 8 vCPUs (AMD EPYC, Intel Xeon).", "HSE06-D3(BJ) single point of a molecule in our DFT code, with a search for lower electronic states, 3 runs (1 to 5 atoms): 8 to 42 s each on 8 vCPUs (AMD EPYC, Intel Xeon).", "ωB97M-V single point of a molecule in our DFT code, with a search for lower electronic states, 2 runs (1 to 5 atoms): 18 to 44 s each on 8 vCPUs (AMD EPYC, AMD EPYC 9755).", "rev-vdW-DF2 single point in our DFT code, with a search for lower electronic states, 3 runs (143 to 147 atoms): 98 to 295 s each on 16 vCPUs (AMD EPYC, Intel Xeon).", "RPBE single point in our DFT code, with a search for lower electronic states, 3 runs (143 to 147 atoms): 53 to 298 s each on 16 vCPUs (AMD EPYC, Intel Xeon).", "HSE06-D3(BJ) single point in our DFT code, with a search for lower electronic states (147 atoms): 773 s on 16 vCPUs (AMD EPYC).", "ωB97M-V single point in our DFT code, with a search for lower electronic states (147 atoms): 3,600 s on 16 vCPUs (Intel Xeon).", "HSE06-D3(BJ) single point in our DFT code, with a search for lower electronic states, 2 runs (143 to 147 atoms): 21 to 23 s each on one H100.", "ωB97M-V single point in our DFT code, with a search for lower electronic states (143 atoms): 65 s on one H100.", "r²SCAN+rVV10 force constants by finite differences in our DFT code, 7 runs (143 to 148 atoms): 727 to 4,714 s each on 16 vCPUs (AMD EPYC, Intel Xeon).", "r²SCAN+rVV10 force constants by finite differences in our DFT code, 3 runs (1 to 5 atoms): 24 to 98 s each on 8 vCPUs (AMD EPYC, AMD EPYC 9755, Intel Xeon).", "r²SCAN+rVV10 search for saddles and their ends in our DFT code, with the learned potential PET-MAD choosing the steps (148 atoms): 5,400 s on 16 vCPUs (Intel Xeon).", "rev-vdW-DF2 single points on 4 structures in our DFT code, with a search for lower electronic states (148 atoms): 842 s on 16 vCPUs (Intel Xeon 6975P-C).", "RPBE single points on 4 structures in our DFT code, with a search for lower electronic states (148 atoms): 852 s on 16 vCPUs (Intel Xeon).", "HSE06-D3(BJ) single points on 4 structures in our DFT code, with a search for lower electronic states (148 atoms): 2,033 s on 16 vCPUs (AMD EPYC)."]}